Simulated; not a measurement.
{"formula": "Zr2Si", "space_group": "I4/mmm", "property": "plasma frequency and Fermi velocity", "method": {"name": "r²SCAN", "program": "The DFT code and BoltzTraP2 26.3.1", "known_error": "In our tests on 28 metals, its plasma frequencies missed the measured ones by 13% in the median and were mostly too high, most of all in the magnets Fe and FeSn, at 1.7 and 2.6 times the measured."}, "notes": ["BoltzTraP2 interpolated the bands from 161 irreducible k-points. The sums over the Fermi surface are at 300 K, without spin–orbit coupling. The plasma frequency is Drude's, unscreened. All electrons are taken to have one mean free path λ, which isn't calculated. Correlations that make electrons heavier are left out."], "structure": {"cell": {"a": 3.911, "c": 15.296}, "sites": [["Zr", "4c", 0, 0.5, 0], ["Zr", "4e", 0, 0, 0.1803], ["Si", "4e", 0, 0, 0.3617]], "relaxed_in": "r²SCAN", "starting_structure": "a calculated one from the Alexandria database"}, "values": {"plasma_frequency_eV": 4.26, "rms_fermi_velocity_1e5_m_per_s": 5.03, "resistivity_times_mean_free_path_1e-16_ohm_m2": 14.1, "lowest_plasma_frequency_eV": 3.65, "highest_plasma_frequency_eV": 4.53, "resistivity_times_mean_free_path_along_best_axis_1e-16_ohm_m2": 12.7, "resistivity_times_mean_free_path_along_worst_axis_1e-16_ohm_m2": 18.2}, "ground_state": {"method": "r²SCAN", "program": "dft", "energy_above_hull_meV_per_atom": 99, "magnetic_order": "none"}, "notes_on_the_results": {"notes": ["The plasma frequency is 4.53 eV in the ab plane and 3.65 along c, with a root mean square of 4.26. On their own k-mesh, these sums have 0.53 states per eV and atom at the Fermi level.", "The resistivity times λ is 12.7 × 10⁻¹⁶ Ω m² in the ab plane and 18.2 along c, with a harmonic mean of 14.1.", "The remaining notes are on the crystal's structure and ground state.", "The crystal lies 99 meV per atom above another structure of this formula, a measured one (COD 2310931) in space group I4/mcm."]}, "run_times": {"this_property": ["r²SCAN single point with band energies, 2 runs (6 atoms, 400 k-points): 9 s (bands at 65 k-points) and 13 s (bands at 161 k-points) on 4 vCPUs (AMD EPYC).", "r²SCAN single point with band energies (6 atoms, 400 k-points, bands at 320 k-points): 8 s on 16 vCPUs (AMD EPYC).", "BoltzTraP2, band interpolation and Boltzmann transport, 2 runs (6 atoms, 4 bands): 4 s (161 irreducible k-points) and 5 s (65 irreducible k-points) on 4 vCPUs (AMD EPYC).", "Together these used 4.2 vCPU-minutes."]}}